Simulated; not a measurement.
{"formula": "Li3Ni2PtO6", "space_group": "C2/m", "property": "magnetic ground state among collinear orders", "method": {"name": "r²SCAN+U (U = 2.4 eV on Ni)", "program": "dft", "known_error": "On oxides and halides with a U in our tests, it told rightly whether a magnet has a net moment or is an antiferromagnet in 158 of 184, missed measured ordered moments by 0.3 μB on average, and gave an order to 10 of 11 that really have none. Its competing phases and elements may have used any of our builds. Put on one zero, their energies agreed within 0.13 meV per atom in nine of ten, but about one magnetic run in fifty ended in another state."}, "notes": ["The moments are spins alone, and a site's is that within a sphere whose radius is about 0.4 of its atom's shortest bond.", "The values with spin–orbit coupling rest on a further run, with no atom moved and the spins started along c. All the others leave it out.", "The polarisation is averaged over about 0.1 eV."], "caution": "Some of these results are doubtful; see the notes after them.", "structure": {"cell": {"a": 5.151, "b": 8.906, "c": 5.046, "beta": 110.12}, "sites": [["Li", "2a", 0, 0, 0], ["Li", "4g", 0, 0.3301, 0], ["Ni", "4h", 0, 0.167, 0.5], ["Pt", "2d", 0, 0.5, 0.5], ["O", "4i", 0.2509, 0, 0.729], ["O", "8j", 0.2404, 0.3367, 0.7328]], "relaxed_in": "r²SCAN+U (U = 2.4 eV on Ni)", "starting_structure": "a calculated one from the Alexandria database"}, "values": {"magnetic_order": "ferromagnetic", "kind_of_order_is_decided_in_this_method": true, "net_moment_μB_per_formula_unit": 3.0, "magnetisation_T": 0.32, "site_moments_μB": {"Ni": 1.57, "Pt": -0.18}, "spin_polarisation_at_fermi_level_percent": 100, "whole_band_gap_of_the_insulating_spin_eV": 3.08, "with_spin_orbit": {"sizes_of_spin_moments_μB": {"Ni": 1.58, "Pt": 0.17}, "net_spin_moment_μB_per_formula_unit": 3.07}, "without_it_on_the_same_k_points": {"sizes_of_spin_moments_μB": {"Ni": 1.57, "Pt": 0.18}, "net_spin_moment_μB_per_formula_unit": 3.0}, "list_of_orders": [{"order": "parallel spins", "energy_meV_per_magnetic_atom": 0}, {"order": "spins opposed in 2/3 of the Ni–Ni pairs at 2.97 Å, 3/4 at 5.04 Å and none at 5.84 Å", "energy_meV_per_magnetic_atom": 7.6}, {"order": "spins opposed in 2/3 of the Ni–Ni pairs at 2.97 Å, half at 5.04 Å and none at 5.84 Å", "energy_meV_per_magnetic_atom": 9.5}, {"order": "spins opposed in 2/3 of the Ni–Ni pairs at 2.97 Å, 1/4 at 5.04 Å and all at 5.84 Å", "energy_meV_per_magnetic_atom": 22}, {"order": "spins opposed in all of the Ni–Ni pairs at 2.97 Å, half at 5.04 Å and none at 5.84 Å", "energy_meV_per_magnetic_atom": 55}]}, "ground_state": {"method": "r²SCAN+U", "program": "dft", "energy_above_hull_meV_per_atom": 4}, "notes_on_the_results": {"notes": ["By their coarse meshes of k-points, the list's energies can be several meV off.", "This is the lowest state found from 14 collinear starts. The list's distances and energies, per Ni, are from rougher runs with fewer k-points, on the structure relaxed from parallel spins. With the full k-points, and relaxed only where that promised a gain, the best other state lies 7.7 meV per Ni higher. The list leaves out further states, from +23 up.", "The electrons with a U may settle in several states, and this is the lowest that a search found in this cell.", "The ground state's Fermi level lies about 0.3 eV below a gap of about 2.4 eV, with 1 hole between them for every 12 atoms. It is a half-metal, with its gap in the minority spin.", "The crystal comes out as a metal with its U, which suits insulators: a U favours moments, and an order of charges or orbitals that would open a gap can be missed."]}}